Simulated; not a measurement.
{"formula": "YGaSnBr6", "space_group": "P4_2nm", "property": "Mössbauer parameters", "of": {"nucleus": "119Sn"}, "method": {"name": "r²SCAN+rVV10", "program": "dft", "known_error": "In our tests its isomer shifts missed 27 measured ones by 0.12 mm/s on average, and its splittings were typically a quarter off, and too large for tin(II)."}, "notes": ["The parameters are for atoms at rest. Velocities are for the γ ray of 23.87 keV. The splitting has the sign of eQVzz, for the excited level's tabulated quadrupole moment Q of −132 mb (Stone, IAEA, INDC(NDS)-0833, 2021).", "The isomer shift is against CaSnO₃ or SnO₂, from the density at the nucleus by a straight line that is fitted to the measured shifts of 27 sites. How well it ranks similar crystals hasn't been tested.", "Spin–orbit coupling is left out, which can move the gradients at and beside Sn. In our tests it moved some heavy elements' by next to nothing, and Bi's in Bi₂Se₃ by over half.", "Where the asymmetry is near 1, the signs and Vzz's axis say little.", "The remaining notes are on the crystal's structure and ground state.", "The gap of a halide in r²SCAN+rVV10 is typically 25 to 35% too narrow, by our tests."], "structure": {"cell": {"a": 6.945, "c": 12.977}, "sites": [["Y", "2a", 0, 0, 0], ["Ga", "2a", 0, 0, 0.3324], ["Sn", "2a", 0, 0, 0.6661], ["Br", "4c", 0.1904, 0.1904, 0.8383], ["Br", "4c", 0.1973, 0.1973, 0.1563], ["Br", "4c", 0.2171, 0.2171, 0.5024]], "relaxed_in": "r²SCAN+rVV10", "starting_structure": "a calculated one from the Alexandria database"}, "values": {"sites": {"Sn": {"isomer_shift_mm_per_s": 4.21, "quadrupole_splitting_mm_per_s": 0.21, "Vzz_1e21_V_per_m2": -2.23, "asymmetry": 0.97, "Vzz_axis": "along c"}}}, "ground_state": {"method": "r²SCAN+rVV10", "program": "dft", "energy_above_hull_meV_per_atom": 78, "magnetic_order": "none"}, "notes_on_the_results": {"notes": ["By Löwdin's projections, Sn's valence shell holds 1.95 s and 1.40 p electrons, of which the p orbital along the axis of Vzz holds 0.48 electrons, and the two across it 0.46 each on average. These counts move charge from anions to cations, so they compare only between sites with like neighbours, and to about 0.03 electron. In our tests an imbalance of under 0.2 electron followed the gradient poorly. In a few test crystals an s electron was worth about +3.6 mm/s of shift, and a p electron −0.4."]}, "run_times": {"this_property": ["r²SCAN+rVV10 single point with electric field gradients (18 atoms, 64 k-points): 38 s on 4 vCPUs (Intel Xeon).", "r²SCAN+rVV10 single point (18 atoms, 64 k-points): 58 s on 4 vCPUs (Intel Xeon).", "Together these used 6.4 vCPU-minutes."]}}